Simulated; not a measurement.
{"formula": "Cs3Ag3Ta2S8", "space_group": "C2", "property": "refractive index and optical absorption", "method": {"name": "r²SCAN+rVV10 by independent particles, moved to HSE06's gap, without excitons, local fields, phonons or spin–orbit coupling", "program": "dft", "known_error": "In our tests on 54 crystals with direct gaps over 1.2 eV, it missed the refractive index measured below the gap by 3% on average, while Abbe numbers were about a quarter too high, and absorption near the edge was often only half the measured."}, "notes": ["The onsets share the error of HSE06's gap. In our tests on nine compounds of Cu with an early transition metal, HSE06 was usually too wide, by 0.3 eV on average, and in two such oxides of Ag it was within 0.25.", "Coordinates of k are in the reciprocal axes of the conventional cell.", "The remaining notes are on the crystal's structure and ground state.", "r²SCAN+rVV10 puts Cu's and Ag's filled d levels too high, so such a compound's gap is typically 0.6 to 1.1 eV too narrow, and can close."], "values": {"refractive_index_at_long_wavelengths": 2.17, "electronic_permittivity": 4.71, "refractive_index_at_589_nm": 2.28, "refractive_index_at_589_nm_by_polarisation": {"at 21° from c": 2.23, "at 27° from a": 2.28, "along b": 2.33}, "birefringence_at_long_wavelengths": 0.088, "birefringence_at_589_nm": 0.1, "abbe_number": 13, "onset_of_direct_absorption_at_1_per_μm_eV": 3.46, "onset_above_band_gap_eV": 0.35, "onset_of_direct_absorption_at_10_per_μm_eV": 3.53, "direct_absorption_at_589_nm_per_μm": 0, "efficiency_of_an_ideal_solar_cell_0.5_μm_thick_by_direct_absorption_percent": 1.4}, "structure": {"cell": {"a": 21.085, "b": 5.956, "c": 7.547, "beta": 95.81}, "sites": [["Cs", "2a", 0, 0, 0], ["Cs", "4c", 0.1768, 0.5526, 0.1881], ["Ag", "2b", 0, 0.2816, 0.5], ["Ag", "4c", 0.1308, 0.7861, 0.6695], ["Ta", "4c", 0.1322, 0.2847, 0.6882], ["S", "4c", 0.0488, 0.5021, 0.7714], ["S", "4c", 0.1016, 0.0806, 0.4313], ["S", "4c", 0.1632, 0.0572, 0.9238], ["S", "4c", 0.2175, 0.4996, 0.6418]], "relaxed_in": "r²SCAN+rVV10", "starting_structure": "a guess, made by putting other elements into another crystal's structure, and relaxing or resizing it with learned potentials"}, "ground_state": {"method": "r²SCAN+rVV10", "program": "dft", "energy_above_hull_meV_per_atom": 0, "magnetic_order": "none"}, "notes_on_the_results": {"notes": ["Every transition is moved up by 0.69 eV, which makes the least direct gap 3.31 eV, as in HSE06. The band gap in HSE06 is 3.11 eV, and without phonons nothing is absorbed between the two.", "The transition across r²SCAN+rVV10's least direct gap, at the zone-boundary point k = (0.5, 0.5, 0), is weak: its Kane energy 2|p|²/m is 0.03 eV, as a mean over polarisations. The first transition at that point whose mean Kane energy is 1 eV or more lies 1.30 eV higher.", "The polarisations' onsets lie close together: their spread, from where one reaches 1 per μm to where all do, is 0.06 eV.", "Up to 10 eV, the mean ε₂, smoothed by 0.1 eV, has peaks of 5.6 at 4.6 eV, 4.8 at 5.9 eV and 4.3 at 8.5 eV.", "Sunlight (AM1.5G) offers 1.3 mA/cm² above the band gap of 3.11 eV, of which a film 500 nm thick on a mirror, with no reflection at its front, absorbs 0.5 by direct transitions. With only the radiative loss of a perfect absorber with that gap, a film's efficiency would be 1.4%."]}, "run_times": {"this_property": ["HSE06 single point with band energies (16 atoms, 25 k-points, bands at 5 k-points): 39 s on 16 vCPUs (Intel Xeon).", "r²SCAN+rVV10 single point with independent-particle optics (16 atoms, 36 k-points, 172 bands, k·p interpolation between the k-points): 2.7 min on 4 vCPUs (Intel Xeon).", "r²SCAN+rVV10 single point with independent-particle optics (16 atoms, 36 k-points, 1 k-point for the optics, 45 empty bands): 2.1 min on 4 vCPUs (Intel Xeon).", "Together these used 29 vCPU-minutes."]}}